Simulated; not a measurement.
{"step": "IrF6* → IrF5* + F*", "covered_by": "B*, 22 in the cell, or 21.3 a nm²", "face": "Ir(111)", "about": "Part of a network of reactions for the thermal atomic layer deposition of Ir on itself. The slab was cut from the crystal at rev-vdW-DF2's lattice (a = 3.859 Å), and is 11.1 Å thick, with its lowest 67% of atoms held. In rev-vdW-DF2's tests of this slab with Cl, CO and an adatom, a finer k-mesh than the energies' moved an energy of adsorption by up to 0.02 eV (1.0%), a wider cell (where the site was the same) by 0.05 eV (2.3%), and more held layers by 0.06 eV (2.9%), where the percentages are of those energies' mean size.", "method": "Plane-wave PAW DFT in our DFT code. rev-vdW-DF2 made the structures and vibrations, from starts that learned potentials proposed, and r²SCAN+rVV10, optB88-vdW and RPBE are single points on those structures. optB88-vdW is close kin to rev-vdW-DF2, so their agreement shows little. RPBE has no dispersion, so it binds large fragments too weakly, to the slab and to each other. A star marks what is adsorbed. Energies are electronic, with no zero-point energy unless they say so. PET-MAD ran with D3 dispersion. The slab is Ir96, with its lowest 64 atoms held, in a cell of 1.03 nm² by 30 Å, with a dipole correction. Its k-mesh is 2×2 shifted for structures and 3×3 shifted for energies, which are extrapolated from a Gaussian smearing of 0.2 eV. Each energy had a search for lower electronic states. rev-vdW-DF2's also tested for a magnet, and the other methods have spin only where it found one. In a bond or a structure the slab's atoms are marked (s) and the layer's (l), and z is from the slab's highest atom under the layer alone. Atoms count as bonded within 1.22 times the sum of their covalent radii plus 0.1 Å, and hollows of different stacking aren't told apart. Wavenumbers are with the slab held still, so by the reduced mass the stretch of a bond to one of its atoms is too low, by up to about half where that atom is much the lighter. The layer is held still too, so the stretch of a heavy atom's bond to one of its light atoms can be several times too low. The layer serves as the surface. Its atoms stay near their places in the lowest arrangement found in which all touch the slab, and none of the slab's moves by over about 1.8 Å. Each energy is taken against that layer alone. Whatever the equation names is added to the whole layer. Whether such a layer would form, or last at a process's temperature, isn't tested here. Each reactant and product is at its lowest found, in a cell of its own with the whole layer. But IrF6* was sought by landing the free molecule, so a lower form may lie behind a barrier. A path may pass through such a form, and the values still count from the given one.", "the_layer_alone_in_rev-vdW-DF2": {"copies_by_their_bonds": {"B to 3 Ir": 10, "B to 2 Ir": 6, "B to 1 Ir": 5, "B to 7 Ir": 1}, "contacts_of_bonding_length_between_copies": {"B–B": 33}, "copies_under_a_slab_atom": 1, "it_rebuilds_the_face": "It moves atoms of the slab by up to about 1.4 Å."}, "search": "The learned potential PET-MAD began 36 scans and 80 guesses with the bonds half made, and refined the lowest. DFT tried 2 of its lowest paths, and a lower one may exist. Moves between sites are taken to be faster than the step.", "known_errors": ["Against 15 barriers of small molecules on Ru, Rh, Ir and NiAl, derived from measurements (three are those of functionals that match molecular beams, one of them RPBE), the mean absolute error was 0.41 eV (46% of the mean size) in rev-vdW-DF2, 0.50 (55%) in r²SCAN+rVV10, 0.35 (39%) in optB88-vdW and 0.16 (18%) in RPBE. On average rev-vdW-DF2 put the 7 from the gas 0.56 eV (77%) too low, the 5 splittings on the surface 0.29 eV (31%) too low and the 3 recombinations 0.28 eV (22%) too high. In rev-vdW-DF2, 29 differences between them of over 0.2 eV (0.87 on average) were 58% off, and 86% had the right sign. So rev-vdW-DF2 missed our pass mark (0.2 eV and 25%, with differences under 50% off and 85% right in sign). RPBE met it. Trends between faces are barely tested. No measured case had a halogen, a precursor or a large ligand, or was on Mo or a silicide.", "In all 26 whole reactions that were checked against tabulated enthalpies (of metal halides, carbonyls and RuO₄), all four methods put the way from the gaseous precursor to the film too far uphill, by a mean 1.6 to 1.9 eV a molecule (47% to 57% of the mean size). Their spread doesn't show this error, and how it's shared among the steps is unknown.", "That check is of clean faces. Among spectators only two values were checked, water's binding among O on Ru and CO's barrier to burning among O on Rh (with 0.44 of a layer, against the measured 0.5), and the mean absolute error was 0.18 eV (20% of the mean size) in rev-vdW-DF2, 0.33 (37%) in r²SCAN+rVV10, 0.18 (21%) in optB88-vdW and 0.27 (30%) in RPBE. These are too few for a pass.", "A lower arrangement may exist. A fragment that is no step's reactant has seldom had such a start.", "Of 161 random states and tops on covered faces, a search twice as long from another seed found one lower by over 0.1 eV for 29 (18%), by 1.12 eV at most, and only a higher one for 25. It found one for 1 of the 2 that had none.", "In 14 random cases with no spin in the narrower cells, VASP's r²SCAN+rVV10 gave the saddles' heights over their two ends within 0.008 eV of this program's on average (1.0% of their mean size), and 0.04 eV at worst."], "outcome": "The top is a saddle that was converged on DFT's forces, with a negative curvature along its mode. DFT relaxations from its two sides gave the structures before and after it. Those could stop at 0.05 eV/Å, so either may be a shelf and no true minimum.", "top_above_the_reactants_eV": {"covered": {"rev-vdW-DF2": 0.04, "r²SCAN+rVV10": 0.04, "optB88-vdW": 0.06, "RPBE": 0.03, "range": "0.03 eV, of values near zero (0.02 eV without RPBE)"}, "clean": {"rev-vdW-DF2": 0.17, "r²SCAN+rVV10": 0.16, "optB88-vdW": 0.18, "RPBE": 0.47}}, "top_above_the_free_molecule_eV": {"covered": {"rev-vdW-DF2": -4.83, "r²SCAN+rVV10": -5.21, "optB88-vdW": -4.87, "RPBE": -3.78, "range": "1.43 eV, 31% of their mean size (0.38 eV without RPBE)", "signs": "agree"}, "clean": {"rev-vdW-DF2": -2.17, "r²SCAN+rVV10": -2.75, "optB88-vdW": -2.34, "RPBE": -0.74}}, "rise_of_the_top_from_the_clean_face_eV": {"rev-vdW-DF2": -2.66, "r²SCAN+rVV10": -2.45, "optB88-vdW": -2.53, "RPBE": -3.04, "range": "0.59 eV, 22% of their mean size (0.21 eV without RPBE)", "signs": "agree"}, "rates": {"about": "By transition-state theory, at kT/h over the highest in free energy of the top and the two sides, with no tunnelling, diffusion or count of equivalent paths. Where two fragments meet, a constant is per site, and is to be multiplied by both coverages. The adsorbate's atoms vibrate harmonically on a rigid slab, with imaginary modes and those under 50 cm⁻¹ raised to that, which understates the entropy of what is loosely bound. They leave out the layer's own vibrations and the entropy of its arrangements. The products apart have no energy here, so no rise to them is counted.", "°C": [200, 300, 400], "forward": {"rev-vdW-DF2_zero_point_change_to_the_top_eV": -0.01, "rev-vdW-DF2_prefactor_over_the_top_at_300_°C_per_s": "2.8e+12", "log10_rate_constant_per_s": {"rev-vdW-DF2": [12.0, 12.1, 12.2], "r²SCAN+rVV10": [12.0, 12.1, 12.2], "optB88-vdW": [11.9, 12.0, 12.1], "RPBE": [12.2, 12.3, 12.3], "range": [0.3, 0.3, 0.2], "range_without_RPBE": [0.1, 0.1, 0.1]}}, "from_the_gas": {"about": "Of an ideal gas that is trapped at every collision, and then either leaves or takes this step, on 15 sites a nm².", "collisions_per_site_and_s_at_10_Pa": [4600.0, 4200.0, 3900.0], "log10_chance_per_collision": {"rev-vdW-DF2": [0.0, 0.0, 0.0], "r²SCAN+rVV10": [0.0, 0.0, 0.0], "optB88-vdW": [0.0, 0.0, 0.0], "RPBE": [0.0, 0.0, 0.0], "range": [0.0, 0.0, 0.0], "range_without_RPBE": [0.0, 0.0, 0.0]}}}, "in_rev-vdW-DF2": {"apart": {"IrF6*": "Ir to 1 B; F to 1 B (×3)"}, "along_the_path": {"before": {"eV_against_the_top_on_the_structures_mesh": -0.04, "parting_Ir1–F6_Å": 2.27, "bonded": "Ir to 1 B; F to 1 B (×3)"}, "top": {"eV_against_the_top_on_the_structures_mesh": 0.0, "parting_Ir1–F6_Å": 2.57, "bonded": "Ir to 1 B; F to 1 B (×3)"}, "after": {"eV_against_the_top_on_the_structures_mesh": -0.82, "parting_Ir1–F6_Å": 2.94, "bonded": "Ir to 3 B; F to 1 B (×3)"}}, "at_the_top": {"bonds_to_the_slab_Å": {"Ir1–B(l)": [2.58], "F5–B(l)": [1.42], "F6–B(l)": [1.38], "F7–B(l)": [1.41]}, "own_bonds_Å": {"Ir1–F2": 1.88, "Ir1–F3": 1.9, "Ir1–F4": 1.89, "Ir1–F5": 2.17, "Ir1–F7": 2.19}, "bader_charge_e": -2.16, "bader_charges_e": {"Ir1": 1.7, "F2": -0.47, "F3": -0.53, "F4": -0.51, "F5": -0.77, "F6": -0.83, "F7": -0.77}, "work_function_eV": {"the_layer_alone": 5.32, "with_it": 6.78}, "wavenumbers_cm-1": "50i 33 49 109 116 136 138 178 185 198 224 247 284 336 359 593 599 617 628 644 650", "structure_Å": "Ir1 0.00 0.00 3.43; F2 0.33 -0.91 5.03; F3 1.07 1.54 3.73; F4 -1.63 0.75 4.02; F5 1.91 -0.90 2.95; F6 -1.11 1.44 1.60; F7 -1.32 -1.67 2.91; B(l) -1.28 -1.24 1.56; B(l) 1.81 -0.56 1.58; B(l) -1.21 0.40 0.70"}}, "notes": ["IrF6* is taken as it lands from the gas, with no full bond from its Ir to the slab. A form with one may be much lower, and may be the one in which it lands on another face.", "The two faces' tops are bound in unlike ways, so their difference includes a change of path."], "doubts": ["Some of these results are doubtful; see the notes after them."], "notes_on_the_results": {"doubts": ["IrF6* moves an atom of the slab or the layer by 1.15 Å, so it doesn't simply lie on the face as that was cut.", "In rev-vdW-DF2 2 of 4 starts of IrF6* didn't stay as they were. The lowest of those became IrF4* + 2 F*, 0.07 eV above the given state, which may be short-lived.", "The top moves an atom of the slab or the layer by 1.15 Å, so it doesn't simply lie on the face as that was cut."]}, "run_times": ["a search for a fragment's layers with the learned potential PET-MAD (120 atoms): 2,383 s on 16 vCPUs (AMD EPYC).", "anneals by molecular dynamics, and relaxations with a learned potential, and not DFT (118 atoms): 111 s on one shared H100.", "relaxations with a learned potential, and not DFT (118 atoms): 3 s on one shared H100.", "rev-vdW-DF2 relaxation of a slab in our DFT code, 5 runs (118 atoms): 94 to 1,121 s each on 16 vCPUs (AMD EPYC, Intel Xeon).", "rev-vdW-DF2 single point on a slab in our DFT code, with a search for lower electronic states, 4 runs (118 to 125 atoms): 68 to 1,016 s each on 16 vCPUs (AMD EPYC).", "a search for a fragment's poses with the learned potential PET-MAD (125 atoms): 2,102 s on 16 vCPUs (AMD EPYC).", "a search for a step's saddles with the learned potential PET-MAD (125 atoms): 5,411 s on 16 vCPUs (AMD EPYC).", "rev-vdW-DF2 search for a saddle and its ends in our DFT code, with the learned potential PET-MAD choosing the steps (125 atoms): 3,319 s on 16 vCPUs (AMD EPYC).", "r²SCAN+rVV10 single point on a slab in our DFT code, with a search for lower electronic states, 2 runs (118 to 125 atoms): 435 to 664 s each on 16 vCPUs (AMD EPYC, Intel Xeon).", "optB88-vdW single point on a slab in our DFT code, with a search for lower electronic states, 2 runs (118 to 125 atoms): 145 to 156 s each on 16 vCPUs (Intel Xeon).", "RPBE single point on a slab in our DFT code, with a search for lower electronic states, 2 runs (118 to 125 atoms): 71 to 83 s each on 16 vCPUs (AMD EPYC).", "rev-vdW-DF2 force constants of an adsorbate by finite differences in our DFT code, 2 runs (125 atoms): 601 to 842 s each on 16 vCPUs (AMD EPYC, Intel Xeon)."]}